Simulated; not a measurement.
{"guest": "O", "face": "IrAl(110)", "about": "O on the face and between the atoms under it. That bears on whether it gathers at the face of a growing film of IrAl, or is buried in it. The face was cut from the crystal with a = 3.01 Å, with Al and Ir outermost.", "coverage": "5 O atoms in the cell, or 9.8 on each nm². One goes under the face while the others stay on their sites.", "method": "Plane-wave PAW DFT in VASP 6.6.1, with its usual datasets at 450 eV. rev-vdW-DF2 made the structures, from the proposals of the learned potential PET-MAD. RPBE, BEEF-vdW and r²SCAN+rVV10 are single points on those, with all lengths scaled to each one's own lattice. The face is an ideal one, in a small cell with no other defect, and energies are electronic unless they say otherwise. The slab is Al24Ir24, 10.8 Å thick with its lowest 16 atoms held, in a cell of 0.51 nm² by 24.1 Å. Its k-mesh is 3×3 for structures and 5×5 for energies, which are extrapolated from a Gaussian smearing of 0.2 eV, and have a dipole correction. The slab's runs have no spin, and each state was tested for a magnet from one start in rev-vdW-DF2. Against rev-vdW-DF2's, lengths are +0.8% in RPBE, +0.5% in BEEF-vdW, -0.5% in r²SCAN+rVV10. A depth is measured from the surface that a ball of radius 4 Å traces as it rolls over the film's nuclei. An atom is on the face where that is negative, shallow down to 2.15 Å, and deep from there to 4.3 Å.", "search": "PET-MAD relaxed 64 layers on the lone atom's sites, and DFT 3 of them. The layer is the lowest whose atoms all stay apart and on the face. The atom that goes under is PET-MAD's most weakly bound, among those whose removal moves no other by over 0.9 Å, if there are any. PET-MAD relaxed 480 starts of that atom, on the face and under it, and found 91 minima that leave the other atoms on their sites. DFT relaxed the lowest few of each zone. A zone's state is the lowest that ended there. Any structure in which whole planes of the film had slid was set aside, even if lower, since these values are for the unfaulted film. PET-MAD then tried 96 bands between near minima, and 48 pushes of the atom. A top is the highest saddle that DFT converged on the lowest route that was found between two states, and was followed down on both sides. A route may begin at any site on the face whose depth is less than −0.8 Å, since moves along the face are taken to be easier. A lower state or route may exist, and a hop this near the face needn't have the bulk's barrier. Last, as a test, each buried state with a film atom over 0.6 Å off its clean site was shaken at random, by about 0.08 Å an atom, and relaxed again. One such shake can miss an unstable state.", "known_errors": ["Our check against measurements, mostly quoted ones, had only lone atoms in pure metals, with no halogen and only two on a lattice site. It added the interstitials' zero-point energies. For the deepest H's energy against the enthalpy of solution in the bulk, in 14 cases (H), rev-vdW-DF2 was off by a mean 0.11 eV (24% of their mean size), and by 21% in the changes between them, which met our mark. The first figure is 42% in RPBE, 52% in BEEF-vdW and 23% in r²SCAN+rVV10. For the face's state against the deepest, beside the enthalpy of segregation, in 15 cases (C, S, Si and H), rev-vdW-DF2 was off by a mean 0.29 eV (23% of their mean size), and by 56% in the changes between them, which missed our mark. The first figure is 25% in RPBE, 25% in BEEF-vdW and 30% in r²SCAN+rVV10. Those on a lattice site were off by 0.70 eV (50%) and 0.75 eV (79%), against measurements that we had marked beforehand as weak.", "For the barriers against measured ones, most of which are of diffusion in the bulk and were set beside the inner hop's, in 15 cases (C, H, N and O), rev-vdW-DF2 was off by a mean 0.24 eV (18% of their mean size), and by 34% in the changes between them, which missed our mark. The first figure is 17% in RPBE, 19% in BEEF-vdW and 19% in r²SCAN+rVV10.", "In random samples, the differences between a case's states and tops moved by a mean 0.01 eV (1% of their mean size) and at most 0.10 eV, in 174 cases, with two more k-points each way in rev-vdW-DF2. Lone atoms' formation energies then moved by a mean 0.01 eV (1% of their mean size) and at most 0.14 eV, in 171 cases. The Bader charges' grid wasn't tested.", "Our DFT code, a second code with its own datasets, differed on the energies between states and tops by a mean 0.02 eV (1% of their mean size) and at most 0.14 eV, in 122 cases, and in r²SCAN+rVV10 by a mean 0.02 eV (1% of their mean size) and at most 0.15 eV, in 122 cases. It didn't repeat the formation energies.", "On lattice sites, a larger slab moved those differences in rev-vdW-DF2 by a mean 0.11 eV (13% of their mean size) and at most 0.53 eV, in 18 cases, and the formation energies by a mean 0.09 eV (5% of their mean size) and at most 0.59 eV, in 20 cases.", "Between the atoms, a larger slab moved those differences in rev-vdW-DF2 by a mean 0.08 eV (4% of their mean size) and at most 0.37 eV, in 9 cases, and the formation energies by a mean 0.05 eV (4% of their mean size) and at most 0.20 eV, in 9 cases.", "With three times the starts, on the same potential, 1 of 119 states and 1 of 15 tops were new or over 0.05 eV lower."], "states": {"on the face": {"mean_formation_energy_eV": {"from": "H2O less H2, in the gas", "rev-vdW-DF2": -0.47, "RPBE": -0.05, "BEEF-vdW": -0.37, "r²SCAN+rVV10": -0.52, "range": "0.47 eV, 133% of their mean size", "signs": "agree"}, "in_rev-vdW-DF2": {"depth_Å": -1.2, "height_over_the_clean_face's_outermost_atoms_Å": 1.06, "nearest_neighbours_Å": {"Al": [1.8, 1.8]}, "nearest_other_guest_Å": 2.91, "bader_charge_e": -1.35, "largest_move_of_a_film_atom_Å": 0.95, "strain_energy_of_the_film_without_its_guests_on_the_structures_mesh_eV": 2.31, "wavenumbers_cm-1": "196 440 611", "it_and_its_neighbours_Å": "O 0.00 0.00 1.06; Al 1.52 -0.63 0.33; Al -0.99 1.20 0.16; O -2.45 1.74 1.06; O -2.71 -1.23 0.89; O 2.05 -2.05 1.32; O 2.29 2.99 1.32"}}, "shallow": {"in_rev-vdW-DF2": {"depth_Å": 0.35, "height_over_the_clean_face's_outermost_atoms_Å": -0.26, "nearest_neighbours_Å": {"Al": [1.87, 1.95], "Ir": [2.06, 2.16]}, "nearest_other_guest_Å": 2.45, "bader_charge_e": -1.26, "largest_move_of_a_film_atom_Å": 1.05, "strain_energy_of_the_film_without_its_guests_on_the_structures_mesh_eV": 3.73, "wavenumbers_cm-1": "392 490 571", "it_and_its_neighbours_Å": "O 0.00 0.00 -0.26; Al 0.58 -1.55 0.61; Al -1.44 0.31 1.02; Ir 1.05 1.77 -0.15; Ir -0.47 -0.49 -2.31; O 2.25 -1.51 1.23; O -0.58 1.87 1.28; O -3.14 0.78 1.21; O -0.95 -1.32 1.57"}}, "deep": {"in_rev-vdW-DF2": {"depth_Å": 2.95, "height_over_the_clean_face's_outermost_atoms_Å": -3.21, "nearest_neighbours_Å": {"Al": [1.85, 1.88], "Ir": [2.05, 2.05]}, "nearest_other_guest_Å": 4.6, "bader_charge_e": -1.41, "largest_move_of_a_film_atom_Å": 0.81, "strain_energy_of_the_film_without_its_guests_on_the_structures_mesh_eV": 3.53, "wavenumbers_cm-1": "382 471 649", "it_and_its_neighbours_Å": "O 0.00 0.00 -3.21; Al -0.28 1.43 -4.35; Al -1.55 -0.27 -2.19; Ir -0.36 -1.43 -4.63; Ir 1.23 0.73 -1.74; O -1.44 -2.75 1.11; O 3.16 1.11 1.19; O 0.44 0.18 1.37; O 3.06 -1.64 1.28"}}}, "barriers": {"rates": "By transition-state theory for one atom, at kT/h over the highest in free energy of the top and the two states, with no tunnelling or count of equivalent paths. Only that atom vibrates, harmonically and as in rev-vdW-DF2, with modes under 50 cm⁻¹ raised to that. At a top it has the two modes across its own motion.", "°C": [200, 300, 400], "from the face to the shallow state": {"route": "PET-MAD's route has 2 saddles, of which DFT tried the highest 2. DFT tried the tops of 2 routes.", "inward": {"rev-vdW-DF2_zero_point_change_to_the_top_eV": 0.0, "rev-vdW-DF2_prefactor_at_300_°C_per_s": "4.0e+12"}, "outward": {"barrier_eV": {"rev-vdW-DF2": 0.34, "RPBE": 0.24, "BEEF-vdW": 0.22, "r²SCAN+rVV10": 0.34, "range": "0.12 eV, 42% of their mean size"}, "rev-vdW-DF2_zero_point_change_to_the_top_eV": -0.01, "rev-vdW-DF2_prefactor_at_300_°C_per_s": "6.7e+12", "log10_rate_constant_per_s": {"rev-vdW-DF2": [9.4, 10.0, 10.4], "RPBE": [10.4, 10.8, 11.1], "BEEF-vdW": [10.6, 11.0, 11.3], "r²SCAN+rVV10": [9.3, 9.9, 10.4], "range": [1.3, 1.1, 0.9]}}, "top_in_rev-vdW-DF2": {"depth_Å": -0.18, "height_over_the_clean_face's_outermost_atoms_Å": 0.27, "nearest_neighbours_Å": {"Al": [1.8, 1.88], "Ir": [1.97]}, "nearest_other_guest_Å": 2.35, "bader_charge_e": -1.32, "largest_move_of_a_film_atom_Å": 1.26, "strain_energy_of_the_film_without_its_guests_on_the_structures_mesh_eV": 3.97, "wavenumbers_cm-1": "498 733", "it_and_its_neighbours_Å": "O 0.00 0.00 0.27; Al 0.47 -1.63 0.86; Al -1.59 0.28 1.24; Ir 0.99 1.58 -0.35; O 2.23 -1.76 1.13; O -1.15 2.02 1.49; O -3.34 0.70 1.22; O -1.15 -1.43 1.74"}, "minima_on_its_two_sides_in_rev-vdW-DF2": {"outer": {"is": "with a further guest on another site", "depth_Å": -1.15, "eV_against_the_top_on_the_structures_mesh": -0.19}, "inner": {"is": "shallow", "depth_Å": 0.35, "eV_against_the_top_on_the_structures_mesh": -0.33}}}, "from the shallow state to the deep state": {"route": "PET-MAD's route has 6 saddles, of which DFT tried the highest 2. DFT tried the tops of 2 routes.", "inward": {"no_single_barrier_or_rate": "On PET-MAD the route passes a minimum 0.5 eV under this state, at a depth of -0.7 Å, from which it has to climb 3.0 eV. If it is that deep, it would hold the atom, and the top's height wouldn't give the time that this way takes.", "top_over_this_state_eV": {"rev-vdW-DF2": 2.43, "RPBE": 2.37, "BEEF-vdW": 2.48, "r²SCAN+rVV10": 2.63, "range": "0.26 eV, 10% of their mean size"}}, "outward": {"no_single_barrier_or_rate": "In rev-vdW-DF2 on the structures' mesh, the route passes a minimum 0.20 eV under this state, at a depth of 2.5 Å, from which it has to climb 0.94 eV. That minimum would hold the atom, and the top's height wouldn't give the time that this way takes.", "top_over_this_state_eV": {"rev-vdW-DF2": 0.73, "RPBE": 0.65, "BEEF-vdW": 0.64, "r²SCAN+rVV10": 0.71, "range": "0.09 eV, 13% of their mean size"}}, "top_in_rev-vdW-DF2": {"depth_Å": 2.46, "height_over_the_clean_face's_outermost_atoms_Å": -2.12, "nearest_neighbours_Å": {"Al": [1.78, 2.17], "Ir": [1.96, 1.96]}, "nearest_other_guest_Å": 3.44, "bader_charge_e": -1.31, "largest_move_of_a_film_atom_Å": 1.11, "strain_energy_of_the_film_without_its_guests_on_the_structures_mesh_eV": 3.9, "wavenumbers_cm-1": "542 810", "it_and_its_neighbours_Å": "O 0.00 0.00 -2.12; Al -1.06 -1.43 -2.20; Ir -1.22 1.52 -2.25; Ir 1.85 -0.65 -2.20; Al 0.22 0.37 -4.25; O -3.62 -2.52 1.08; O 0.94 1.44 0.87; O -1.68 0.83 1.36; O 1.07 -1.21 1.41"}, "minima_on_its_two_sides_in_rev-vdW-DF2": {"outer": {"is": "shallow", "depth_Å": 1.2, "eV_against_the_top_on_the_structures_mesh": -1.7}, "inner": {"is": "with one of the film's atoms moved by over 1.5 Å", "depth_Å": 2.49, "eV_against_the_top_on_the_structures_mesh": -0.94}}}}, "doubts": ["Some of these results are doubtful; see the notes after them."], "notes_on_the_results": {"doubts": ["The deep state has a whole plane of the film shifted sideways by 0.3 Å, so its energy may depend on the slab's size.", "The deep state isn't the lowest that was found. A structure with one of the film's atoms moved by over 1.5 Å lies 0.20 eV lower, in rev-vdW-DF2 on the structures' mesh, and such structures weren't sought for themselves.", "The top before the deep state has a minimum on its inner side that lies 0.20 eV under that side's state, so the barrier from there is that much higher."]}, "run_times": ["rev-vdW-DF2 single points on a crystal at several volumes in VASP (2 atoms): 395 s on 16 vCPUs (AMD EPYC).", "RPBE single points on a crystal at several volumes in VASP (2 atoms): 24 s on 16 vCPUs (AMD EPYC).", "BEEF-vdW single points on a crystal at several volumes in VASP (2 atoms): 438 s on 16 vCPUs (AMD EPYC).", "r²SCAN+rVV10 single points on a crystal at several volumes in VASP (2 atoms): 107 s on 16 vCPUs (AMD EPYC).", "a search with the learned potential PET-MAD, 9 runs (48 to 53 atoms): 15 to 4,426 s each on 16 vCPUs (AMD EPYC, Intel Xeon).", "rev-vdW-DF2 relaxation of a slab in VASP, with the learned potential PET-MAD choosing the steps, 18 runs (48 to 53 atoms): 193 to 1,436 s each on 16 vCPUs (AMD EPYC, Intel Xeon).", "rev-vdW-DF2 single point on a slab in VASP, with Bader's charges by critic2, 8 runs (48 to 53 atoms): 340 to 508 s each on 16 vCPUs (AMD EPYC, Intel Xeon).", "RPBE, BEEF-vdW and r²SCAN+rVV10 single points on a slab in VASP, 6 runs (48 to 53 atoms): 1,306 to 2,818 s each on 16 vCPUs (AMD EPYC).", "rev-vdW-DF2 test for spin in VASP (48 atoms): 706 s on 16 vCPUs (AMD EPYC).", "rev-vdW-DF2 test for spin, force constants of a guest, and single point without it in VASP, 6 runs (53 atoms): 914 to 3,081 s each on 16 vCPUs (AMD EPYC, Intel Xeon).", "rev-vdW-DF2 search for a saddle in VASP, with the learned potential PET-MAD choosing the steps, 9 runs (53 atoms): 395 to 1,155 s each on 16 vCPUs (AMD EPYC, Intel Xeon).", "rev-vdW-DF2 relaxations from a saddle's two sides in VASP, with the learned potential PET-MAD choosing the steps, 3 runs (53 atoms): 626 to 2,256 s each on 16 vCPUs (AMD EPYC, Intel Xeon).", "rev-vdW-DF2 band between two minima in VASP, with the learned potential PET-MAD choosing the steps (53 atoms): 3,376 s on 32 vCPUs (AMD EPYC).", "rev-vdW-DF2 relaxation of a molecule, and its single points in four functionals, in VASP, 2 runs (2 to 3 atoms): 132 to 209 s each on 16 vCPUs (AMD EPYC)."]}